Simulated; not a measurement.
{"formula": "MnAuAl", "space_group": "P6_3/mmc", "property": "optical response and colour of a metal", "method": {"name": "r²SCAN", "program": "dft", "known_error": "In our tests on 21 metals, its reflectance near 633 nm missed the measured one by 4 percentage points in the median, but by 19 to 28 in copper, TiN and AuAl₂, and in an earlier test by 38 in VN."}, "notes": ["The spectrum is that of independent particles, without local fields or spin–orbit coupling. The free electrons' damping isn't calculated, but taken as 0.1 eV. The transitions between bands are smeared by 0.1 eV, and their lifetimes, which would smooth peaks and dips, are left out.", "A reflectance is a flat surface's at normal incidence, and the colour is that of its mirror reflection in daylight. They and ε are means over polarisations. The film is free-standing and has that mean ε, and the sunlight is AM1.5G. The sphere is far smaller than the wavelength, and a value for a range is a mean over photon energy. The dip is the lowest clear local minimum from 390 to 750 nm, and its place is only rough.", "The lowest plasmon is taken as the first energy at which ε₁ rises through zero with an ε₂ under 2, or under 5 if that zero is sharp. The strongest peak of energy loss can lie far higher. Over 8 eV ε₁ often grazes zero, so the plasmon can be many eV wide, and another zero could have counted. Its energy hasn't been tested against measurement.", "The remaining notes are on the crystal's structure and ground state.", "r²SCAN can give a metal moments that are too large, or that the real one lacks, and can choose the wrong order.", "r²SCAN's large moments on Mn made several metals' volumes over 5% too large in our tests."], "caution": "Some of these results are doubtful; see the notes after them.", "values": {"unscreened_plasma_energy_of_free_electrons_eV": 3.76, "polarisation_of_plasmon_and_onset": "along c", "lowest_plasmon_eV": 14.44, "interband_onset_eV": null, "reflectance_percent": {"450 nm": 56, "550 nm": 53, "633 nm": 52, "650 nm": 52}, "permittivity_at_633_nm": {"ε1": 3.6, "ε2": 22}, "dip_in_reflectance": {"wavelength_nm": 650, "reflectance_percent": 52}, "interband_ε2": {"0.5 eV": 47, "0.75 eV": 40, "1 eV": 37, "1.25 eV": 30, "1.5 eV": 25, "2 eV": 22, "3 eV": 18, "5 eV": 6.0}, "colour_CIELAB": {"L*": 78, "a*": 1, "b*": -2, "C*": 3}, "sunlight_absorbed_by_an_opaque_piece_percent": 42, "daylight_through_a_10_nm_film_percent": 21, "width_of_hyperbolic_range_eV": null, "absorption_of_a_small_sphere_in_water_um2_per_um3": {"400 to 700 nm": 12, "700 to 1350 nm": 5.2}, "mean_interband_ε2_from_800_to_2500_nm": 35}, "structure": {"cell": {"a": 4.4, "c": 5.673}, "sites": [["Mn", "2a", 0, 0, 0], ["Au", "2c", "1/3", "2/3", 0.25], ["Al", "2d", "1/3", "2/3", 0.75]], "relaxed_in": "r²SCAN", "starting_structure": "a calculated one from the Alexandria database"}, "ground_state": {"method": "r²SCAN", "program": "dft", "energy_above_hull_meV_per_atom": 9, "magnetic_order": "antiferromagnetic"}, "notes_on_the_results": {"notes": ["The free electrons' plasma energy is 3.76 eV (3.3 across c and 4.6 along c). The plasmon is given for light polarised along c, where the crystal conducts best. That polarisation's ε₁ first rises through zero at 1.43 eV, but with an ε₂ of 19 that is too damped to count as a plasmon. The lowest zero that is sharp, or has little loss, is the plasmon at 14.44 eV.", "For light polarised along c, the ε₂ of the transitions between bands is already over 1 at 0.3 eV, the lowest energy that is looked at, so no onset is given. A clear window, in which it stays under 1 just above the plasmon, is looked for only where the plasmon lies under 5 eV.", "At 633 nm, depending on the polarisation, it reflects 55% across c and 47% along c, a contrast of 8 points.", "The absorption of a small sphere of it in water has no strong, clear peak between 0.5 and 5 eV, but rises to 90 μm² per μm³ by 5 eV. The sphere's plasmon needs ε₁ near −3.5 and a small ε₂.", "From 0.38 eV to 1.42 eV, ε₁ is negative for one polarisation and positive for another, and that is the widest of several such stretches. But to count as hyperbolic it has to be larger in size than ε₂ in both, and no such range is 0.05 eV wide. Within that stretch it comes nearest at 0.62 eV, where ε is 1.8 + 46i across c and −32 + 50i along c.", "r²SCAN puts the filled d bands of Au too high, so any transitions from them begin too low, in a true metal by some tenths of an eV. These are the figures of the magnetic order that is given, and can change much with that order. The plasma energy and colour can be far off if the moments are false. Its magnetic order, with its orbitals, has less symmetry than the structure, and so adds to any difference between polarisations. Domains, or warmth, would average that part out.", "The order of its spins splits polarisations that the structure makes alike, so its contrast between polarisations and any hyperbolic range may owe something to that order, and aren't given as values.", "The remaining notes are on the crystal's structure and ground state.", "In its magnetic order, a distortion strains the crystal by up to 0.2% and shifts atoms by up to 0.01 Å, which is averaged out in the structure that is given."]}, "run_times": {"this_property": ["r²SCAN single point with independent-particle optics (12 atoms, 480 k-points, 240-point k-mesh for the optics, 154 bands, k·p interpolation between the k-points, spin-polarised): 98 s on 16 vCPUs (AMD EPYC)."]}}